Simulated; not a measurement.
{"formula": "RbV3F9", "space_group": "P6/mmm", "property": "magnetic ground state among collinear orders", "method": {"name": "r²SCAN+U (U = 1 eV on V)", "program": "dft", "known_error": "On oxides and halides with a U in our tests, it told rightly whether a magnet has a net moment or is an antiferromagnet in 158 of 184, missed measured ordered moments by 0.3 μB on average, and gave an order to 10 of 11 that really have none. Its competing phases and elements may have used any of our builds. Put on one zero, their energies agreed within 0.13 meV per atom in nine of ten, but about one magnetic run in fifty ended in another state."}, "notes": ["The moments are spins alone, and a site's is that within a sphere whose radius is about 0.4 of its atom's shortest bond.", "The polarisation is averaged over about 0.1 eV."], "caution": "Some of these results are doubtful; see the notes after them.", "structure": {"cell": {"a": 7.504, "c": 3.909}, "sites": [["Rb", "1a", 0, 0, 0], ["V", "3g", 0.5, 0, 0.5], ["F", "3f", 0.5, 0, 0], ["F", "6m", 0.2013, 0.4026, 0.5]], "relaxed_in": "r²SCAN+U (U = 1 eV on V)", "starting_structure": "a calculated one from the Alexandria database"}, "values": {"magnetic_order": "ferromagnetic", "kind_of_order_is_decided_in_this_method": true, "net_moment_μB_per_formula_unit": 7.0, "magnetisation_T": 0.43, "site_moments_μB": {"V": 1.79}, "spin_polarisation_at_fermi_level_percent": 100, "whole_band_gap_of_the_insulating_spin_eV": 7.04, "list_of_orders": [{"order": "parallel spins", "energy_meV_per_magnetic_atom": 0}, {"order": "spins opposed in none of the V–V pairs at 3.75 Å, half at 3.91 Å and none at 6.50 Å", "energy_meV_per_magnetic_atom": 9.9}, {"order": "spins opposed in 2/3 of the V–V pairs at 3.75 Å, none at 3.91 Å and 2/3 at 6.50 Å", "energy_meV_per_magnetic_atom": 13.9}, {"order": "spins opposed in none of the V–V pairs at 3.75 Å, all at 3.91 Å and none at 6.50 Å", "energy_meV_per_magnetic_atom": 17.4}]}, "ground_state": {"method": "r²SCAN+U", "program": "dft", "energy_above_hull_meV_per_atom": 0}, "notes_on_the_results": {"notes": ["By their coarse meshes of k-points, the list's energies can be several meV off.", "The pairs that F bridges at over 140° are V–F–V at 3.75 Å (143°) and 3.91 Å (180°).", "This is the lowest state found from eight collinear starts. The list's distances and energies, per V, are from rougher runs with fewer k-points, on the structure relaxed from parallel spins. With the two compared states relaxed and with the full k-points, the best other state (spins opposed in 2/3 of the pairs at 3.75 Å, none at 3.91 Å and 2/3 at 6.50 Å) lies 8.9 meV per V higher. The list leaves out further states, from +17.5 up.", "The electrons with a U may settle in several states, and this is the lowest that a search found in this cell. A run that starts from free atoms' orbitals, with high parallel spins, ends instead in another metallic state. That lies 2 meV per atom above the lowest state that a search of the orbitals finds, with both on a starting guess that a learned potential had relaxed and DFT hadn't.", "It is a half-metal, with its gap in the minority spin.", "The crystal comes out as a metal with its U, which suits insulators: a U favours moments, and an order of charges or orbitals that would open a gap can be missed."]}}